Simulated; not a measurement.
{"formula": "Mo2SbS2", "space_group": "P2_1/m", "property": "surface energy and work function", "of": {"face": "(1 0 0)", "terminations": ["Mo, with S at 0.84 Å beneath it as cut", "S, with Mo at 1.02 Å beneath it as cut"]}, "method": {"name": "r²SCAN on a slab", "program": "dft", "known_error": "In our r²SCAN tests, work functions were 0.2 eV too low on average and up to 0.7 (37 faces of 16 crystals), and five elements' mean surface energies within 21% of measurement; compounds' are untested."}, "notes": ["The surface stress is rough: in our test on one face of a metal, it went from 0.8 to 1.9 N/m with the mesh and the thickness.", "The cut breaks 9.9 Mo–Sb (2.88 to 2.91 Å) and 3.3 Mo–S (2.63 Å) bonds per nm², for the two new faces together.", "The slab's two sides differ, so its energy and stress are their means, and any pair of numbers is in the order of the terminations.", "The slab is bare and stoichiometric. A learned potential (PET-OMat) chose its cut and starting positions, from which r²SCAN relaxed it, with its middle held. A reconstruction may have been missed, and no other thickness was tried.", "The values leave out spin–orbit coupling."], "structure": {"cell": {"a": 6.558, "b": 3.203, "c": 9.496, "beta": 105.7}, "sites": [["Mo", "2e", 0.1032, 0.25, 0.1128], ["Mo", "2e", 0.3397, 0.25, 0.5209], ["Sb", "2e", 0.0016, 0.25, 0.6611], ["S", "2e", 0.4723, 0.25, 0.3113], ["S", "2e", 0.7356, 0.25, 0.0056]], "relaxed_in": "r²SCAN", "starting_structure": "a measured one from the Crystallography Open Database", "slab": {"atoms": 20, "thickness_A": 12.6, "surface_cell": {"a": 3.2, "b": 9.5, "gamma": 90.0}}}, "values": {"mean_surface_energy_J_per_m2": 0.98, "work_function_eV": [3.7, 5.05], "mean_tensile_surface_stress_averaged_over_directions_N_per_m": 0.1, "outer_atoms_move_out_from_slab_middle_A": [{"Mo": -0.14}, {"S": -0.04}]}, "ground_state": {"method": "r²SCAN", "program": "dft", "energy_above_hull_meV_per_atom": 0, "magnetic_order": "none"}, "run_times": {"this_property": ["The learned potential PET-OMat, first guess at the structure, which DFT may not use (10 atoms): 14 s on 4 vCPUs (Intel Xeon).", "The learned potential PET-OMat, screening and relaxations of candidate slabs, 3 runs (at most 112 atoms): from 45 s (1 face) to 4.3 min (13 faces) on 16 vCPUs, summing to 5.8 min.", "r²SCAN relaxation in a fixed cell, 3 runs (cell with vacuum, 6 steps): from 41 s (30 atoms, 48 k-points) to 56 s (20 atoms, 72 k-points) on 16 vCPUs (AMD EPYC), summing to 2.3 min.", "r²SCAN single point, 6 runs: from 15 s (10 atoms, 1,122 k-points) to 36 s (20 atoms, 153 k-points, cell with vacuum) on 16 vCPUs (AMD EPYC), summing to 2.7 min.", "Together these used 2.9 vCPU-hours.", "These runs were for 3 cuts of its faces together."]}}